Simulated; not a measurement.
{"formula": "RbCl", "space_group": "Fm-3m", "property": "relaxed structure and ground state", "method": {"name": "MS2", "program": "VASP 6.6.1", "in_general": "The crystal is relaxed with density functional theory in VASP, a plane-wave PAW code, using MS2, a meta-GGA functional, with spin. DFT starts from a learned potential's guess (PET-MAD or PET-OMat) where that lies near the starting structure, and from the starting structure too where the guess goes far. A few collinear magnetic orders are tried wherever a moment survives, and the relaxation keeps the starting symmetry unless such an order lowers it. All this is at 0 K, for perfectly ordered crystals, without zero-point energy, spin–orbit coupling, a Hubbard U or long-range dispersion forces. VASP gives the energies, forces and stresses, and our own optimiser moves the atoms and the cell, with the stress corrected for the finite cutoff. In our tests, runs on one structure settled in states up to 0.17 eV per atom apart, and volumes were up to 8% too small."}, "structure": {"cell": {"a": 6.593}, "sites": [["Rb", "4a", 0, 0, 0], ["Cl", "4b", 0.5, 0.5, 0.5]], "relaxed_in": "MS2", "starting_structure": "a measured one from the Crystallography Open Database", "before_relaxation": {"space_group": "Fm-3m", "cell": {"a": 6.579}, "sites": [["Rb", "4a", 0, 0, 0], ["Cl", "4b", 0.5, 0.5, 0.5]]}}, "values": {"volume_Å3_per_atom": 35.82, "density_g_per_cm3": 2.8, "formation_energy_eV_per_atom": -2.075, "band_gap_eV": 5.51, "least_direct_gap_eV": 5.51, "magnetic_order": "none"}, "measured": ["Measured at an unlisted temperature: a = 6.579 Å (source paper unknown; COD 9009736). That cell is probably in the old kX units, and so may be 0.2% too short. The relaxed volume is 0.6% larger."], "notes_on_the_results": {"notes": ["Relaxed RbCl: space group Fm-3m, 2 atoms in the primitive cell, 35.82 Å³ per atom, 2.80 g/cm³", "Neighbours: Rb has 6 Cl at 3.30 Å [RbCl₆ octahedron]. Cl has 6 Rb at 3.30 Å.", "Formation energy: −2.075 eV per atom, from bcc Rb (space group Im-3m) and Cl₂ molecules.", "Magnetism: no moments survive from a start with parallel spins.", "Band gap (MS2): 5.51 eV, direct, at Γ."]}, "run_times": {"this_calculation": ["VASP, MS2 single point (2 atoms, 4×4×4 k-mesh, spin-polarised, light settings): 43 s on 4 vCPUs (Intel Xeon).", "The learned potential PET-OMat, finite-difference Hessian to precondition DFT's relaxation, 2 runs (2 atoms): 7 to 9 s each on 4 vCPUs (AMD EPYC).", "VASP, MS2 relaxation, 2 runs (2 atoms, 3 steps): 59 s (4×4×4 k-mesh) and 66 s (7×7×7 k-mesh) on 4 vCPUs (Intel Xeon).", "VASP, MS2 single point with band energies (2 atoms, 5×5×5 k-mesh, bands at 49 k-points): 40 s on 4 vCPUs (Intel Xeon).", "Together these used 15 vCPU-minutes."]}}